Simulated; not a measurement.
{"formula": "CaGe2O5", "space_group": "P-1", "property": "effective masses", "method": {"name": "r²SCAN without spin–orbit coupling or phonons, as the bare bands' conductivity masses, averaged over each edge's carriers at 300 K", "program": "The DFT code and BoltzTraP2 26.3.1"}, "notes": ["A carrier's mass is the harmonic mean over directions.", "The distance to the next band is the least at one k-point, among the states within 0.1 eV of the edge.", "Coordinates of k are in the reciprocal axes of the conventional cell.", "The remaining notes are on the crystal's structure and ground state.", "The gap in r²SCAN is typically 20 to 30% too narrow, by our tests."], "caution": "Some of these results are doubtful; see the notes after them.", "structure": {"cell": {"a": 5.423, "b": 5.535, "c": 6.882, "alpha": 105.18, "beta": 101.94, "gamma": 106.74}, "sites": [["Ca", "2i", 0.3388, 0.6808, 0.2307], ["Ge", "1a", 0, 0, 0], ["Ge", "1b", 0, 0, 0.5], ["Ge", "2i", 0.3113, 0.6807, 0.742], ["O", "2i", 0.068, 0.9298, 0.2459], ["O", "2i", 0.0786, 0.685, 0.8848], ["O", "2i", 0.2597, 0.3571, 0.5811], ["O", "2i", 0.3, 0.8868, 0.5889], ["O", "2i", 0.3778, 0.2345, 0.0655]], "relaxed_in": "r²SCAN", "starting_structure": "a measured one from the Crystallography Open Database"}, "values": {"electron_mass_mₑ": 0.37, "electron_masses_by_direction_mₑ": {"at 34° from b": 0.35, "at 35° from the normal to the ab plane": 0.36, "at 16° from the normal to the bc plane": 0.4}, "electron_density_of_states_mass_mₑ": 0.36, "effective_density_of_conduction_states_at_300_K_per_cm3": 5.4e+18, "conduction_bottom_at": "Γ", "distance_to_the_next_conduction_band_eV": 2.43, "hole_mass_mₑ": 3.5, "hole_masses_by_direction_mₑ": {"at 4° from the normal to the ab plane": 2.0, "at 39° from the normal to the ac plane": 4.2, "at 32° from a": 7.6}, "hole_density_of_states_mass_mₑ": 6.1, "effective_density_of_valence_states_at_300_K_per_cm3": 3.8e+20, "valence_top_at": "near k = (0.15, 0.16, −0.19)", "distance_to_the_next_valence_band_eV": 0.17}, "ground_state": {"method": "r²SCAN", "program": "dft", "energy_above_hull_meV_per_atom": 0, "magnetic_order": "none"}, "notes_on_the_results": {"on_the_method": {"known_error": "We have no test on bands as narrow as its holes', whose masses depend strongly on the functional, and whose real carriers often hop as small polarons, while in our tests the electrons' masses of 12 semiconductors were 8% off HSE06's."}}, "run_times": {"this_property": ["r²SCAN single point with band energies, 5 runs (16 atoms, 60 k-points): from 14 s (bands at 170 k-points) to 23 s (bands at 305 k-points) on 16 vCPUs, summing to 87 s.", "r²SCAN single point with band energies (16 atoms, 60 k-points, bands at 1 k-point): 7 s on 4 vCPUs (AMD EPYC).", "BoltzTraP2, band interpolation and Boltzmann transport (16 atoms, 3 bands, 700 irreducible k-points): 13 s on 4 vCPUs (AMD EPYC).", "Together these used 25 vCPU-minutes."]}}